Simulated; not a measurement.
{"formula": "Ba2CuRuO6", "space_group": "I4/mmm", "property": "relaxed structure and formation energy", "method": {"name": "r²SCAN+U (U = 3 eV on Cu)", "program": "dft", "known_error": "On oxides, oxysalts and halides of mono- and divalent Cu in our tests, each left out of the fit of its elements' energies, it missed measured formation enthalpies by 0.02 eV per atom on average. Its competing phases and elements may have used any of our builds. Put on one zero, their energies agreed within 0.13 meV per atom in nine of ten, but about one magnetic run in fifty ended in another state."}, "notes": ["A learned potential took the relaxation's first steps, and DFT finished it. No distortion of lower symmetry was looked for, except any that an order of spins or orbitals brings, so the crystal may be unstable against one.", "The hull is built from a list of measured and predicted phases of these elements, in the same method. Most of those were relaxed by a learned potential and then loosely by DFT, which in a few left the potential's cell as it was.", "The energies of the metals with a U, and of O₂, F₂ and Cl₂, each have a shift that is fitted to measured formation enthalpies.", "The states at the Fermi level are averaged over about 0.1 eV.", "A label such as O1 counts that element's sites, in the structure's order.", "The formation energy is relative to bcc Ba, Cu's fitted energy, hcp Ru and O₂'s fitted energy.", "Our list of phases has no other structure of this formula, so none was compared.", "The calculation leaves out spin–orbit coupling, which is strong on Ru, and can change or remove the moments, and with them the order and any gap.", "r²SCAN+U can choose the wrong magnetic order, or give one to a crystal that really has none."], "caution": "Some of these results are doubtful; see the notes after them.", "structure": {"cell": {"a": 5.536, "c": 8.583}, "sites": [["Ba", "4d", 0, 0.5, 0.25], ["Cu", "2a", 0, 0, 0], ["Ru", "2b", 0, 0, 0.5], ["O", "4e", 0, 0, 0.2779], ["O", "8h", 0.2531, 0.2531, 0]], "relaxed_in": "r²SCAN+U (U = 3 eV on Cu)", "before_relaxation": {"source": "a calculated one from the Alexandria database", "space_group": "I4mm", "cell": {"a": 5.628, "c": 8.717}, "sites": [["Ba", "4b", 0, 0.5, 0], ["Cu", "2a", 0, 0, 0.2271], ["Ru", "2a", 0, 0, 0.7527], ["O", "2a", 0, 0, 0.0009], ["O", "2a", 0, 0, 0.5382], ["O", "8c", 0.2425, 0.2425, 0.7713]]}}, "values": {"formation_energy_eV_per_atom": -1.951, "energy_above_hull_meV_per_atom": 27, "band_gap_eV": 0.0, "states_at_fermi_level_per_eV_per_atom": 0.51, "unenhanced_sommerfeld_coefficient_mJ_per_K2_per_mol_of_atoms": 1.2, "density_g_per_cm3": 6.76, "volume_Å3_per_atom": 13.15, "magnetic_order": "antiferromagnetic", "kind_of_order_is_decided_in_this_method": false, "net_moment_μB_per_formula_unit": 0.0, "dimensions_of_bonding": 3, "is_polar": false, "nearest_neighbours_Å": {"Ru–O": 1.91, "Cu–O": 1.98, "Ba–O": 2.78}, "neighbours": {"Ba": "12 O (4 at 2.78 and 8 at 2.90 Å) [BaO₁₂ cuboctahedron]", "Cu": "6 O (4 at 1.98 and 2 at 2.39 Å) [CuO₆ octahedron, uneven bonds]", "Ru": "6 O (2 at 1.91 and 4 at 1.93 Å) [RuO₆ octahedron]", "O1": "1 Ru at 1.91 Å, 1 Cu at 2.39 Å (Ru–O–Cu 180°) and 4 Ba at 2.78 Å", "O2": "1 Ru at 1.93 Å, 1 Cu at 1.98 Å (Ru–O–Cu 180°) and 4 Ba at 2.90 Å"}, "shortest_distances_of_other_pairs_Å": {"Ba–Cu": 3.5, "Ba–Ru": 3.5, "Ba–Ba": 3.91, "Cu–Ru": 3.91}, "lowest_mixture_of_other_formulas": [{"formula": "Ba3CuRu2O9", "space_group": "P2_1/m", "share_of_atoms": 0.75, "formation_energy_eV_per_atom": -2.086, "structure_is_from": "the Materials Project"}, {"formula": "BaCu2O4", "space_group": "Cmmm", "share_of_atoms": 0.175, "formation_energy_eV_per_atom": -1.426, "structure_is_from": "our own calculations"}, {"formula": "BaO2", "space_group": "I4/mmm", "share_of_atoms": 0.075, "formation_energy_eV_per_atom": -2.186, "structure_is_from": "the Materials Project"}], "energy_above_that_mixture_meV_per_atom": 27}, "notes_on_the_results": {"notes": ["The crystal's relaxation began in space group I4mm with 10 atoms in the primitive cell, and ended within 0.03 Å of the higher symmetry of space group I4/mmm.", "Through its 12 O, Ba shares faces with 6 Ba, 4 Cu and 4 Ru, and corners with 12 Ba. Through its 6 O, Cu shares faces with 8 Ba, and corners with 6 Ru. Through its 6 O, Ru shares faces with 8 Ba, and corners with 6 Cu.", "The magnetic order is undecided, since the lowest states are too close to rank with confidence.", "The Cu and Ru ions lie on a symmetry axis and, by a rough count from the net moment, may have their d level partly filled. Uniform strains that split it led to no clearly lower state, but no run started from a Jahn–Teller distortion that alternates from ion to ion. So r²SCAN+U could have missed a gap that needs such a distortion, or an order of the orbitals or charges.", "Occupations of the d shells' natural orbitals, out of 1 for each spin, with U = 3 eV on Cu: Cu, majority 1.00 × 3, 0.99, 0.98 and minority 0.99 × 3, 0.98, 0.31.", "The electrons with a U may settle in several states, and this is the lowest that a search found in this cell.", "The crystal comes out as a metal with its U, which suits insulators: a U favours moments, and an order of charges or orbitals that would open a gap can be missed."]}, "run_times": {"relaxation_and_ground_state": ["The learned potential PET-MAD, first guess at the structure, which DFT may not use (10 atoms): 15 s on 4 vCPUs (Intel Xeon).", "r²SCAN+U single point, 24 runs: from 6 s (10 atoms, 200 k-points, light settings) to 38 s (20 atoms, 100 k-points, spin-polarised, light settings) on 4 vCPUs (AMD EPYC), summing to 7.6 min.", "r²SCAN+U single point, 8 runs (spin-polarised): from 9 s (10 atoms, 784 k-points) to 30 s (40 atoms, 64 k-points, light settings) on 16 vCPUs (AMD EPYC), summing to 2.4 min.", "r²SCAN+U search for the lowest filling of the orbitals, 2 runs (spin-polarised, light settings): 9 s (20 atoms, 8 k-points) and 37 s (10 atoms, 16 k-points) on 4 vCPUs (AMD EPYC).", "r²SCAN+U relaxation, 6 runs (spin-polarised): from 16 s (20 atoms, 150 k-points, 2 steps) to 57 s (20 atoms, 150 k-points, 9 steps) on 16 vCPUs (AMD EPYC), summing to 3.1 min.", "r²SCAN+U single point with band energies (20 atoms, 392 k-points, bands at 108 k-points, spin-polarised): 38 s on 16 vCPUs (AMD EPYC).", "Together these used 2.2 vCPU-hours."]}}